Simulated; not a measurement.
{"formula": "CoTiO3", "space_group": "R-3", "property": "magnetic ordering temperature, exchange couplings and magnons", "method": {"name": "r²SCAN+U (U = 2.3 eV on Co and 1.4 eV on Ti) fit to collinear orders' energies, with a classical Monte Carlo", "program": "The DFT code and UppASD 6.0.2", "known_error": "On oxides and fluorides with a U it was mostly too low, and came within a quarter of the measured ordering temperature for 7 of 9 in our first test but only 1 of 11 in a second, where it gave 0.1 to 2 times the measured one, and it was far too high for a ferromagnetic iodide."}, "notes": ["The couplings are from the energies of collinear orders, with the relaxed crystal held. 14 runs were made, in cells of up to 20 atoms. The k-meshes have 49 to 98 points.", "The magnons are from linear spin-wave theory without anisotropy.", "The Curie–Weiss temperature is much rougher than an ordering temperature, and can have the wrong sign where couplings compete.", "A coupling's neighbours are the number of such pairs that an atom of its first site has, on average.", "With the same couplings, quantum spins S would have mean-field and Curie–Weiss temperatures (S + 1)/S times as large as these classical ones.", "With a U the couplings and magnons may still be too strong. Classical spins order too low, which can hide that in the temperature.", "The remaining notes are on the crystal's structure and ground state.", "In our tests on oxides, the gap in r²SCAN with a U missed measured ones by 0.5 eV on average, and was about as often too wide as too narrow.", "r²SCAN+U can choose the wrong magnetic order, or give one to a crystal that really has none."], "structure": {"cell": {"a": 5.08, "c": 13.897}, "sites": [["Co", "6c", 0, 0, 0.1432], ["Ti", "6c", 0, 0, 0.3546], ["O", "18f", 0.0183, 0.3719, 0.9208]], "relaxed_in": "r²SCAN+U (U = 2.3 eV on Co and 1.4 eV on Ti)", "starting_structure": "a measured one from the Crystallography Open Database"}, "values": {"neel_temperature_K": 36, "mean_field_temperature_K": 52, "curie_weiss_temperature_K": 28, "model_keeps_the_order": true, "magnon_bandwidth_meV": 16, "fastest_magnon_speed_km_per_s": 1.4, "mean_spins_with_what_they_induce_μB": {"Co": 3.0}, "chief_couplings": [{"pair": "Co–Co", "distance_Å": 3.0, "neighbours": 3, "spins": "parallel", "J_meV": 3.38}, {"pair": "Co–Co", "distance_Å": 3.98, "neighbours": 1, "spins": "opposed", "J_meV": 0.11}, {"pair": "Co–Co", "distance_Å": 5.08, "neighbours": 6, "spins": "parallel", "J_meV": 0.01}, {"pair": "Co–Co", "distance_Å": 5.48, "neighbours": 6, "spins": "opposed", "J_meV": -0.16}, {"pair": "Co–Co", "distance_Å": 5.9, "neighbours": 3, "spins": "parallel", "J_meV": 0.01}, {"pair": "Co–Co", "distance_Å": 6.04, "neighbours": 3, "spins": "opposed", "J_meV": -0.64}, {"pair": "Co–Co", "distance_Å": 7.47, "neighbours": 6, "spins": "opposed", "J_meV": -0.05}]}, "measured": ["The measured magnetic order is antiferromagnetic, in an A-type pattern, by elastic neutron scattering, on a single crystal, at low temperature (Yuan et al., arXiv:2404.04390, 2024).", "The measured Néel temperature is 38 K, from the dielectric permittivity, on a single crystal (Dubrovin et al., arXiv:2008.05237, 2020).", "A real order can be non-collinear, or repeat over a longer distance than any of the few arrangements that are calculated.", "Measured: Curie-Weiss temperature -9.2 K.", "Measured: Curie-Weiss temperature -3 K (ilmenite, dc susceptibility).", "Measured: Néel temperature 38 K (ilmenite).", "Measured: Néel temperature 37 K (ilmenite)."], "ground_state": {"method": "r²SCAN+U", "program": "dft", "energy_above_hull_meV_per_atom": 0, "magnetic_order": "antiferromagnetic"}, "notes_on_the_results": {"notes": ["They are fitted to E = −Σ J e·e over pairs of unit vectors, so a positive J favours parallel spins. There are 7 couplings, out to 7.5 Å, which take in those of longer bonds. The fit has no separate term for 2 bonds within that reach. The fit misses the energies by 0.00 meV per spin, where those energies span 12 meV per spin.", "All of one atom's couplings add up to: Co +13.3 meV. In such a sum each counts as positive where it favours this order. In the model, parallel spins lie 3.1 meV per spin above this order, with the structure held.", "In the model this order is stable against every small turn, so no spiral, canting or other order lies lower."]}, "run_times": {"this_property": ["r²SCAN+U single point, 6 runs (spin-polarised): from 7 s (10 atoms, 98 k-points) to 20 s (20 atoms, 49 k-points) on 4 vCPUs (AMD EPYC), summing to 75 s.", "r²SCAN+U single point, 8 runs (20 atoms, spin-polarised): from 16 s (54 k-points) to 69 s (60 k-points) on 16 vCPUs, summing to 4.6 min.", "UppASD, classical Heisenberg Monte Carlo temperature scan with the model's ground state and spin waves (4 spins and 56 couplings per cell, supercells of some thousands of spins): 20 s on 16 vCPUs (AMD EPYC).", "Together these used 84 vCPU-minutes."]}}